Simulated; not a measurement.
{"formula": "La2Mg3Co2Al", "space_group": "Cm", "property": "electric field gradients and quadrupole couplings", "method": {"name": "r²SCAN", "program": "dft", "known_error": "In our tests on 74 crystals, 83 quadrupole couplings of various elements lay typically 10% from the measured ones, and within 25% four times in five, though small ones can be far off."}, "notes": ["The gradients are for atoms at rest. Vzz is the tensor's principal value of largest size. A coupling is the size of eQVzz/h, for the isotope's tabulated quadrupole moment Q (Stone, IAEA, INDC(NDS)-0833, 2021). A site's number counts its element's sites in the structure's order.", "The remaining notes are on the crystal's structure and ground state.", "r²SCAN puts the magnetic metals Cr, Fe and Co too low in energy beside many of their compounds, so one that has been made can seem unstable, most of all where that element is among its competing phases."], "caution": "The crystal's structure or ground state is in some doubt; see the notes after the results.", "structure": {"cell": {"a": 9.884, "b": 4.481, "c": 7.66, "beta": 90.4}, "sites": [["La", "2a", 0, 0, 0], ["La", "2a", 0.0813, 0, 0.5146], ["Mg", "2a", 0.3765, 0, 0.3059], ["Mg", "2a", 0.379, 0, 0.7083], ["Mg", "2a", 0.7037, 0, 0.2001], ["Co", "2a", 0.2258, 0, 0.9844], ["Co", "2a", 0.8496, 0, 0.5238], ["Al", "2a", 0.7068, 0, 0.8099]], "relaxed_in": "r²SCAN", "starting_structure": "a calculated one from the Open Quantum Materials Database"}, "values": {"sites": {"La1": {"Vzz_1e21_V_per_m2": 15.7, "asymmetry": 0.41, "isotope": "139La", "quadrupole_coupling_size_MHz": 78.1, "highest_NQR_line_MHz": 16.4}, "La2": {"Vzz_1e21_V_per_m2": 18.8, "asymmetry": 0.31, "isotope": "139La", "quadrupole_coupling_size_MHz": 93.6, "highest_NQR_line_MHz": 19.9}, "Mg1": {"Vzz_1e21_V_per_m2": 0.71, "asymmetry": 0.25, "isotope": "25Mg", "quadrupole_coupling_size_MHz": 3.42, "highest_NQR_line_MHz": 1.01}, "Mg2": {"Vzz_1e21_V_per_m2": 1.04, "asymmetry": 0.35, "isotope": "25Mg", "quadrupole_coupling_size_MHz": 5.01, "highest_NQR_line_MHz": 1.47}, "Mg3": {"Vzz_1e21_V_per_m2": 0.73, "asymmetry": 0.29, "isotope": "25Mg", "quadrupole_coupling_size_MHz": 3.53, "highest_NQR_line_MHz": 1.04}, "Co1": {"Vzz_1e21_V_per_m2": 9.77, "asymmetry": 0.25, "isotope": "59Co", "quadrupole_coupling_size_MHz": 99.2, "highest_NQR_line_MHz": 21.1}, "Co2": {"Vzz_1e21_V_per_m2": 9.49, "asymmetry": 0.14, "isotope": "59Co", "quadrupole_coupling_size_MHz": 96.3, "highest_NQR_line_MHz": 20.6}, "Al": {"Vzz_1e21_V_per_m2": 1.07, "asymmetry": 0.79, "Vzz_axis": "at 72° to its shortest bond (to Co)", "isotope": "27Al", "quadrupole_coupling_size_MHz": 3.8, "highest_NQR_line_MHz": 1.04}}}, "ground_state": {"method": "r²SCAN", "program": "dft", "energy_above_hull_meV_per_atom": 122, "magnetic_order": "none", "kind_of_order_is_decided_in_this_method": false}, "notes_on_the_results": {"notes": ["By Löwdin's projections, Al's p orbital along the axis of Vzz holds 0.91 electrons, and the two across it 0.92 each on average. These counts move charge from anions to cations, so they compare only between sites with like neighbours, and to about 0.03 electron. In our tests an imbalance of under 0.2 electron followed the gradient poorly.", "At La1, La2, Mg1, Mg2, Mg3, Co1 and Co2, a coarser mesh of k-points may change the gradient by up to a quarter, or by 0.04 × 10²¹ V/m² where it is small.", "The remaining notes are on the crystal's structure and ground state.", "A rougher run with a net moment of 1 μB held in the primitive cell lay 10.9 meV per atom lower, so a state with moments probably lies lower."]}, "run_times": {"this_property": ["r²SCAN single point with electric field gradients, 2 runs (8 atoms): 45 s (1,176 k-points) and 59 s (2,592 k-points) on 16 vCPUs.", "r²SCAN single point (8 atoms, 540 k-points): 50 s on 16 vCPUs (Intel Xeon).", "Together these used 41 vCPU-minutes."]}}